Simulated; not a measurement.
{"formula": "YFeO3", "space_group": "Pnma", "property": "the optical frequencies, with the atoms that move in each", "method": {"name": "lattice dynamics at Γ, starting from the crystal as relaxed in PBE+U (U = 3.5 eV on Fe)", "program": "our DFT code", "run_in": "PBE+U", "as_run": ["Our DFT code calculated the vibrations at Γ by perturbation theory in PBE+U, for the relaxed crystal, in its magnetic order."], "in_general": "The harmonic frequencies at the zone centre of the primitive cell are calculated in the ground state's own method and magnetic order, for a metal or an insulator. They leave out the longitudinal shift, anharmonicity and the rest of the zone, so they can't show that a crystal is stable. Against 15 or more crystals' measurements, r²SCAN's and HSE06's highest frequency was typically 2 or 3% off, more if soft. Our DFT code gives the force constants, or VASP the forces on displaced atoms, from which our own scripts take them. The scripts impose the crystal's symmetry and the acoustic sum rule, and find the modes."}, "notes": ["Our DFT code calculated the vibrations at Γ by perturbation theory in PBE+U, for the relaxed crystal, in its magnetic order."], "values": {"lowest_optical_vibration_at_Γ_in_cm⁻¹": 87, "highest_vibration_at_Γ_without_the_longitudinal_shift_in_cm⁻¹": 598}, "structure": {"cell": {"a": 5.645, "b": 7.71, "c": 5.321}, "sites": [["Y", "4c", 0.0692, 0.25, 0.48], ["Fe", "4a", 0, 0, 0], ["O", "4c", 0.4563, 0.25, 0.6166], ["O", "8d", 0.1954, 0.5601, 0.6931]], "relaxed_in": "PBE+U (U = 3.5 eV on Fe)", "starting_structure": "a measured one from the Crystallography Open Database"}, "notes_on_the_results": {"notes": ["Optical vibrations at Γ in cm⁻¹, each with the element that has the largest share of its kinetic energy: 87 (60% Y), 117 (67% Y), 130 (64% Y), 137 (94% Y), 141 (95% Y), 143 (87% Y), 146 (59% O), 157 (63% Y), 158 (55% Fe), 160 (70% Fe), 163 (73% Y), 184 (45% Y), 190 (88% Fe), 201 (63% Fe), 203 (95% Y), 217 (57% O), 222 (55% O), 235 (70% Fe), 240 (77% Fe), 246 (76% O), 260 (73% O), 268 (65% Fe), 290 (74% Fe), 291 (75% O), 292 (54% Fe), 296 (85% Fe), 301 (87% O), 301 (95% O), 319 (99% O), 323 (93% O), 324 (85% O), 333 (94% O), 335 (46% Fe), 336 (97% O), 339 (78% O), 344 (60% Fe), 378 (100% O), 381 (99% O), 388 (81% O), 388 (99% O), 408 (85% O), 408 (97% O), 437 (96% O), 441 (100% O), 457 (97% O), 466 (98% O), 468 (100% O), 483 (99% O), 488 (98% O), 489 (98% O), 490 (97% O), 509 (85% O), 517 (100% O), 521 (97% O), 558 (95% O), 580 (100% O), 598 (100% O). In a polar crystal these are the transverse frequencies.", "Each element's frequency in cm⁻¹, if one of its atoms moved in every primitive cell, all in step, with the other atoms held, as a root mean square over sites and directions: Y 185, Fe 250 and O 399. The root mean square of all the frequencies at Γ, with the three acoustic ones as zero, is 339 cm⁻¹."]}, "run_times": {"this_calculation": ["Our DFT code, PBE+U DFPT Γ-point phonons with their ground state (20 atoms, 72 k-points, spin-polarised): 12 min on 16 vCPUs (AMD EPYC)."]}}